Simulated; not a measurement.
{"formula": "Ba3SrNb2O9", "space_group": "P6_3/mmc", "property": "band gap under pressure", "method": {"name": "r²SCAN, from cells of slightly less and more volume with the shape and atoms relaxed, at 0 K", "program": "dft", "known_error": "In our tests of r²SCAN on nine mostly stiff crystals without moments, the gap's dE/d ln V was on average 1.0 eV from the measured one and its dE/dP 7 meV per GPa, though a soft crystal's error per GPa can be many times that."}, "notes": ["The remaining notes are on the crystal's structure and ground state.", "A real form can lie above another if it is made at high pressure or temperature. DFT can also misrank two forms, as r²SCAN puts rutile above anatase, and hcp Co above bcc.", "In a wide-gap oxide of Ti, V, Nb, Ta, Mo or W, the gap in r²SCAN is typically 0 to 15% below the measured edge of absorption, by our tests."], "caution": "Some of these results are doubtful; see the notes after them.", "values": {"gap_slope_with_pressure_meV_per_GPa": null, "gap_slope_with_log_volume_eV": null, "least_direct_gap_slope_with_log_volume_eV": 0.2, "hydrostatic_bulk_modulus_GPa": 88.7}, "structure": {"cell": {"a": 6.022, "c": 15.871}, "sites": [["Ba", "2b", 0, 0, 0.25], ["Ba", "4f", "1/3", "2/3", 0.1257], ["Sr", "2a", 0, 0, 0], ["Nb", "4f", "1/3", "2/3", 0.6559], ["O", "6h", 0.5167, 0.0334, 0.25], ["O", "12k", 0.1728, 0.3456, 0.6026]], "relaxed_in": "r²SCAN", "starting_structure": "a calculated one from the Materials Project"}, "ground_state": {"method": "r²SCAN", "program": "dft", "energy_above_hull_meV_per_atom": 13, "band_gap_eV": 3.94, "magnetic_order": "none"}, "notes_on_the_results": {"notes": ["With 2% less and more volume (steps of 0.02 in ln V), and the shape and atoms relaxed, the pressure changes by +1.87 and −1.68 GPa, which is a bulk modulus of 88.7 GPa. Each 1% of volume changes a by 0.28% and c by 0.44%.", "The r²SCAN gap changes by −6 meV when squeezed and by −5 meV when stretched. Those make no single slope, as the bottom of the conduction bands moves to another k-point when stretched. The squeezed side alone gives a dE/d ln V of 0.28 eV and the stretched side −0.23, and neither counts as a result.", "The least direct gap changes by −6 meV when squeezed and by +3 meV when stretched, so its dE/d ln V is 0.20 eV and its dE/dP is −2.3 meV per GPa. The two sides differ, so that slope is rough.", "A small strain leads to a lower energy, so the structure may be unstable, and these results are for it with its symmetry kept.", "A slope of under 1 eV in the volume is within the method's error, so even its sign is unsure.", "The remaining notes are on the crystal's structure and ground state.", "The crystal lies 13 meV per atom above another structure of this formula, a measured one (COD 2020161) in space group P6_3/m."]}, "run_times": {"this_property": ["r²SCAN relaxation in a fixed cell, 5 runs (30 atoms, 108 k-points): from 19 s (3 steps) to 31 s (5 steps) on 16 vCPUs (AMD EPYC), summing to 2.1 min.", "r²SCAN single point with band energies, 3 runs (30 atoms, 32 k-points, bands at 20 k-points): 11 to 13 s each on 16 vCPUs (AMD EPYC), summing to 35 s.", "Together these used 42 vCPU-minutes."]}}